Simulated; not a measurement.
{"material": "amorphous SiO₂/largely crystalline HfO₂ with an oxide layer of 75% Dy and 25% Sr", "family": "dipole layers between amorphous silica and largely crystalline hafnia", "design": {"dopant": "Dy", "codopant": "Sr", "share": 25}, "added_cations_1e14_per_cm2": {"Dy": 5.44, "Sr": 1.81}, "method": "Learned potentials made this structure. NEP89 quenched the two films, and PET-MAD relaxed them, and then, with every mass set to 25 u, melted the middle of the stack at 5000 K, held it at 3200 K for 4.5 ps, cooled it to 1400 K in 9 ps and then to 100 K, and relaxed it. r²SCAN in our DFT code at 500 eV (PAW, Γ point, dipole correction) then relaxed it for up to 12 steps, towards 0.12 eV/Å. Atoms tagged 0 stayed where the potentials put them, and those tagged 2 moved as one body. The undoped stacks' and crystalline oxides' values were calculated beforehand in our DFT code, with the same PAW files. A threshold shift is the vacuum step of a blank, which is the same stack with a layer of HfO₂, less this stack's. The learned potential is poor for open 4f shells, so it melted Y in place of Dy, and only the DFT relaxation tells the two apart. There Dy is trivalent, with its 4f electrons held in the core, so their levels are left out of the gap.", "check_against_measurements": "This method missed its check: for six elements, differences between mean shifts were 0.32 V off, where 0.25 was allowed and predicting no change gives 0.44. That supports a large change's direction, and not its size. The other quantities are unchecked. Measured with Dy alone, in other stacks: about −0.25 V from a 1 nm cap, of which an unknown share reached the interface (Van Elshocht et al., Journal of Vacuum Science and Technology B 27, 209, 2009). Measured with Sr alone, in other stacks: the most negative of five caps of unknown dose (Kirsch et al., Applied Physics Letters, 2008), whose shifts were 0.25 to 0.6 V in size (Sivasubramani et al., VLSI Symposium 2007).", "limits": "There is no silicon channel, gate metal or fixed charge, and the layer was put at the interface by hand. The potentials have no explicit long-range electrostatics. PET-MAD's energies favour large dipoles more than r²SCAN's do, so it probably exaggerates differences between layers. The slab's free faces can set its gap. The melt's height is fixed by an assumed volume for each oxide, which the added thickness mostly repeats.", "note": "This is one small glass. Its step scatters from glass to glass by 0.6 to 1.2 V, depending on the layer, so only the mean of many is a prediction. A state's shares are as our DFT code divides it among the atoms, and another division would give other shares.", "caution": "Some of these results are doubtful; see the notes after them.", "zero_of_the_shifts": "The blank only adds HfO₂ to HfO₂, which should shift nothing, yet its vacuum step lies 0.26 ± 0.05 V from that of the stack with no layer, for an unknown cause. So the zero of these shifts is unsure by about that much, and those from the blank were mostly more negative than the measured ones.", "threshold_shift_of_all_cells_V": {"mean": -0.654, "standard_error": 0.077, "cells": 128, "mean_from_the_stack_with_no_layer": -0.39}, "r2SCAN": {"vacuum_step_hafnia_less_silica_eV": -1.679, "slab_gap_eV": 3.197, "highest_filled_state_shares": {"O": 0.95, "Si": 0.03, "Hf": 0.0, "Dy": 0.02, "Sr": 0.0}, "lowest_empty_state_shares": {"O": 0.4, "Si": 0.0, "Hf": 0.6, "Dy": 0.0, "Sr": 0.0}, "threshold_shift_V": 0.663, "largest_force_left_eV_per_angstrom": 0.297, "dopants": {"Dy": {"effective_coordination_number": 4.78, "oxygen_bond_angstrom": 2.251, "share_of_its_oxygens_on_Si": 0.8, "share_of_its_oxygens_on_Hf": 0.28}, "Sr": {"effective_coordination_number": 6.14, "oxygen_bond_angstrom": 2.645, "share_of_its_oxygens_on_Si": 0.67, "share_of_its_oxygens_on_Hf": 0.4}}, "Si_O_Si_bridges": 38, "oxygens_on_one_Si": 20, "O_O_bonds": 0}, "structure_from_the_learned_potentials": {"cell_angstrom": [10.5, 10.5, 29.0], "elements": "O Si O O O Si Si Si Si O O Si O O O O Si O O O O O O Si O Si O O O O O Si O O O O Si O O Si O O Si O Si Si O O O Si Si Si Si O Si Si O Si O O O Si Si O O O O O O O O O O Hf O O O Hf Hf Hf O O O Hf O O O O Hf Hf Hf Hf O Hf Hf O O O O O Hf Hf O O O Hf Hf Hf O O O O O O O Hf O O O O O O O Hf O O Hf Hf Hf O O Hf O O O O Hf O O O O O O Hf O Dy O Dy O Dy O O O Dy Dy Sr O O O O Sr Dy O", "tags": "1001110111111100000110001101011101111010101110000101000111010000011100012222111221212111111121221122212122212222111211122112121221112211221122121111111111111111111", "positions_angstrom": [[3.899, 1.501, 12.018], [4.524, 10.298, 5.815], [1.972, 4.996, 6.361], [3.24, 0.04, 9.738], [3.565, 5.644, 13.222], [6.186, 3.23, 11.273], [3.104, 3.962, 6.931], [0.417, 7.882, 12.056], [4.671, 8.205, 11.249], [0.629, 8.388, 10.511], [9.445, 7.788, 12.717], [1.31, 0.04, 13.173], [4.776, 3.8, 10.651], [9.984, 5.566, 15.484], [4.598, 0.019, 7.453], [3.506, 0.895, 5.151], [0.924, 6.164, 6.826], [7.426, 4.479, 6.208], [9.435, 8.549, 8.525], [3.495, 7.117, 10.973], [1.19, 6.466, 12.349], [1.912, 10.171, 6.756], [0.801, 6.593, 8.395], [9.848, 1.529, 6.159], [6.544, 6.102, 14.656], [7.419, 9.329, 16.348], [3.828, 8.836, 5.59], [6.566, 1.765, 10.607], [4.62, 3.964, 6.264], [6.322, 3.26, 12.864], [2.355, 4.811, 10.89], [10.375, 7.454, 9.379], [3.237, 8.404, 8.109], [7.347, 4.307, 10.726], [5.911, 8.71, 16.281], [1.208, 8.898, 13.079], [2.836, 1.127, 10.864], [7.57, 10.186, 7.408], [9.92, 3.368, 14.003], [2.565, 8.672, 6.635], [0.047, 0.45, 14.111], [9.697, 3.078, 6.566], [10.214, 3.922, 15.514], [4.242, 9.247, 12.371], [3.98, 1.36, 13.672], [2.15, 1.126, 6.034], [9.974, 0.565, 7.472], [9.91, 5.659, 6.442], [6.497, 2.114, 6.795], [3.324, 3.916, 9.932], [7.138, 0.727, 6.224], [7.822, 0.832, 11.087], [8.919, 4.444, 6.914], [8.658, 4.427, 8.532], [4.135, 9.626, 8.738], [7.264, 5.023, 9.24], [5.172, 8.895, 9.783], [2.753, 6.022, 11.937], [6.092, 4.233, 8.41], [1.467, 0.676, 11.675], [2.488, 2.455, 6.93], [8.942, 10.105, 8.29], [6.124, 3.7, 6.867], [1.508, 7.546, 6.152], [8.492, 1.073, 5.38], [7.052, 6.58, 9.311], [8.521, 0.043, 9.8], [9.498, 6.503, 10.322], [3.309, 4.565, 8.396], [6.03, 0.002, 5.279], [0.724, 1.404, 5.302], [2.578, 2.468, 9.963], [3.588, 2.89, 22.031], [5.338, 4.007, 22.312], [0.091, 5.417, 21.83], [5.331, 5.378, 23.781], [1.875, 6.822, 19.861], [7.024, 0.547, 19.598], [7.052, 5.82, 19.823], [7.09, 1.424, 23.421], [7.088, 0.168, 21.84], [0.164, 1.9, 18.453], [1.836, 0.128, 23.793], [5.573, 3.329, 18.196], [7.085, 8.141, 22.022], [8.749, 1.546, 20.013], [1.808, 9.755, 20.113], [0.045, 9.629, 18.185], [1.81, 8.228, 18.225], [3.641, 0.308, 19.634], [0.095, 5.727, 19.771], [1.723, 3.336, 18.166], [3.576, 5.418, 21.83], [8.897, 3.062, 18.549], [8.841, 4.006, 22.315], [8.834, 5.381, 23.782], [3.588, 4.213, 18.179], [5.387, 4.334, 20.103], [8.843, 0.128, 23.792], [5.338, 0.129, 23.795], [5.335, 9.259, 22.322], [3.578, 5.64, 19.664], [3.585, 0.166, 21.838], [2.683, 1.577, 18.439], [0.09, 2.891, 22.032], [3.581, 6.669, 23.416], [1.838, 4.008, 22.318], [10.442, 0.348, 19.742], [0.089, 0.169, 21.834], [0.084, 8.143, 22.025], [5.342, 2.571, 23.841], [1.83, 7.821, 23.845], [8.875, 4.276, 20.244], [3.556, 9.536, 18.08], [5.218, 1.586, 19.557], [3.589, 1.422, 23.421], [5.426, 9.529, 19.938], [0.042, 7.085, 18.163], [7.098, 7.152, 18.172], [1.84, 2.571, 23.849], [5.336, 7.819, 23.843], [7.733, 10.292, 15.124], [8.845, 6.842, 20.044], [7.083, 6.672, 23.411], [10.479, 4.458, 18.263], [7.08, 5.417, 21.826], [5.189, 8.184, 18.247], [8.836, 9.259, 22.318], [0.09, 1.42, 23.422], [8.911, 3.35, 16.38], [1.467, 8.469, 16.267], [8.931, 8.229, 18.531], [7.092, 2.892, 22.028], [8.831, 7.821, 23.842], [6.047, 7.58, 11.89], [1.811, 4.232, 20.124], [1.834, 9.259, 22.319], [3.583, 8.142, 22.031], [1.104, 3.323, 16.19], [3.577, 7.01, 18.003], [1.834, 5.379, 23.792], [8.839, 2.572, 23.848], [8.817, 9.525, 20.16], [0.084, 6.673, 23.415], [7.281, 4.523, 18.33], [5.063, 4.468, 14.256], [3.741, 2.725, 14.436], [5.966, 9.171, 13.684], [8.641, 8.175, 16.339], [10.429, 7.658, 15.03], [5.261, 6.853, 19.879], [5.298, 0.596, 14.135], [7.16, 1.985, 18.118], [8.621, 1.533, 13.979], [7.809, 7.958, 10.819], [1.582, 0.585, 16.274], [5.768, 3.993, 16.365], [7.506, 9.83, 17.936], [7.433, 10.104, 12.086], [8.866, 1.823, 11.832], [9.836, 4.239, 11.621], [7.596, 5.528, 16.253], [2.626, 0.406, 14.061]]}, "structure_after_r2SCAN": {"cell_angstrom": [10.5, 10.5, 29.0], "elements": "O Si O O O Si Si Si Si O O Si O O O O Si O O O O O O Si O Si O O O O O Si O O O O Si O O Si O O Si O Si Si O O O Si Si Si Si O Si Si O Si O O O Si Si O O O O O O O O O O Hf O O O Hf Hf Hf O O O Hf O O O O Hf Hf Hf Hf O Hf Hf O O O O O Hf Hf O O O Hf Hf Hf O O O O O O O Hf O O O O O O O Hf O O Hf Hf Hf O O Hf O O O O Hf O O O O O O Hf O Dy O Dy O Dy O O O Dy Dy Sr O O O O Sr Dy O", "tags": "1001110111111100000110001101011101111010101110000101000111010000011100012222111221212111111121221122212122212222111211122112121221112211221122121111111111111111111", "positions_angstrom": [[3.917, 1.548, 11.884], [4.524, 10.298, 5.815], [1.972, 4.996, 6.361], [3.219, 0.035, 9.707], [3.474, 5.81, 13.107], [6.233, 3.307, 11.226], [3.104, 3.962, 6.931], [0.425, 8.121, 11.932], [4.66, 8.088, 11.083], [0.698, 8.532, 10.377], [9.432, 8.115, 12.542], [1.194, 0.366, 13.034], [4.77, 3.926, 10.744], [9.827, 6.304, 15.156], [4.598, 0.019, 7.453], [3.506, 0.895, 5.151], [0.924, 6.164, 6.826], [7.426, 4.479, 6.208], [9.435, 8.549, 8.525], [3.53, 6.984, 10.694], [1.207, 6.717, 12.193], [1.912, 10.171, 6.756], [0.801, 6.593, 8.395], [9.848, 1.529, 6.159], [6.284, 6.862, 14.389], [7.309, 10.212, 16.072], [3.828, 8.836, 5.59], [6.515, 1.828, 10.572], [4.62, 3.964, 6.264], [6.496, 3.374, 12.831], [2.262, 4.795, 10.871], [10.413, 7.516, 9.354], [3.237, 8.404, 8.109], [7.355, 4.395, 10.676], [5.904, 9.397, 15.969], [1.114, 9.215, 12.969], [2.836, 1.19, 10.755], [7.57, 10.186, 7.408], [9.96, 4.054, 13.644], [2.565, 8.672, 6.635], [-0.045, 0.874, 13.942], [9.697, 3.078, 6.566], [10.178, 4.69, 15.135], [4.09, 9.032, 12.23], [4.003, 1.464, 13.536], [2.15, 1.126, 6.034], [9.974, 0.565, 7.472], [9.91, 5.659, 6.442], [6.497, 2.114, 6.795], [3.343, 3.973, 9.933], [7.138, 0.727, 6.224], [7.733, 0.822, 11.066], [8.919, 4.444, 6.914], [8.658, 4.427, 8.532], [4.135, 9.626, 8.738], [7.26, 5.08, 9.184], [5.208, 8.899, 9.714], [2.687, 6.117, 11.79], [6.092, 4.233, 8.41], [1.402, 0.901, 11.508], [2.488, 2.455, 6.93], [8.942, 10.105, 8.29], [6.124, 3.7, 6.867], [1.508, 7.546, 6.152], [8.492, 1.073, 5.38], [7.1, 6.635, 9.18], [8.488, 0.041, 9.786], [9.537, 6.596, 10.321], [3.309, 4.565, 8.396], [6.03, 0.002, 5.279], [0.724, 1.404, 5.302], [2.657, 2.514, 9.832], [3.573, 3.767, 21.652], [5.323, 4.884, 21.933], [0.076, 6.294, 21.451], [5.317, 6.255, 23.402], [1.856, 7.642, 19.462], [7.004, 1.369, 19.283], [7.071, 6.607, 19.43], [7.076, 2.301, 23.043], [7.074, 1.044, 21.461], [0.171, 2.725, 18.081], [1.822, 1.004, 23.415], [5.542, 4.08, 17.891], [7.071, 9.018, 21.644], [8.751, 2.377, 19.643], [1.787, 10.605, 19.75], [0.013, 10.455, 17.807], [1.833, 9.038, 17.84], [3.615, 1.132, 19.276], [0.076, 6.554, 19.372], [1.714, 4.171, 17.779], [3.562, 6.295, 21.452], [8.882, 3.851, 18.167], [8.827, 4.882, 21.936], [8.82, 6.257, 23.403], [3.588, 5.034, 17.804], [5.377, 5.155, 19.736], [8.829, 1.005, 23.413], [5.324, 1.005, 23.416], [5.321, 10.135, 21.943], [3.575, 6.477, 19.275], [3.57, 1.043, 21.459], [2.681, 2.417, 18.091], [0.076, 3.768, 21.654], [3.567, 7.546, 23.037], [1.824, 4.885, 21.94], [10.431, 1.174, 19.364], [0.075, 1.045, 21.455], [0.07, 9.019, 21.647], [5.327, 3.448, 23.462], [1.816, 8.698, 23.466], [8.85, 5.121, 19.857], [3.57, 10.348, 17.746], [5.196, 2.409, 19.224], [3.575, 2.298, 23.043], [5.382, 10.366, 19.655], [0.008, 7.904, 17.753], [7.12, 7.872, 17.778], [1.826, 3.447, 23.47], [5.321, 8.695, 23.465], [7.674, 11.443, 15.18], [8.837, 7.683, 19.68], [7.068, 7.548, 23.032], [10.448, 5.27, 17.879], [7.066, 6.294, 21.447], [5.213, 9.015, 17.932], [8.822, 10.136, 21.939], [0.076, 2.296, 23.043], [8.902, 4.034, 15.989], [1.501, 9.233, 15.938], [8.906, 9.046, 18.171], [7.078, 3.768, 21.649], [8.817, 8.697, 23.464], [6.032, 7.478, 11.704], [1.795, 5.078, 19.735], [1.819, 10.136, 21.94], [3.569, 9.018, 21.653], [1.099, 4.167, 15.81], [3.604, 7.826, 17.64], [1.82, 6.256, 23.413], [8.825, 3.448, 23.47], [8.814, 10.366, 19.792], [0.07, 7.549, 23.036], [7.253, 5.278, 17.95], [5.072, 4.74, 13.982], [3.924, 2.893, 14.251], [5.787, 9.016, 13.532], [8.562, 9.094, 15.982], [10.341, 8.431, 14.833], [5.28, 7.667, 19.517], [5.176, 0.524, 13.969], [7.144, 2.758, 17.785], [8.531, 2.32, 13.826], [7.796, 8.068, 10.715], [1.473, 1.382, 15.961], [5.79, 4.664, 16.026], [7.304, 10.533, 17.715], [7.242, 10.044, 11.927], [8.79, 1.841, 11.745], [10.055, 4.344, 11.189], [7.493, 6.285, 15.908], [2.52, 0.745, 13.891]]}, "notes_on_the_results": {"known_limit": "Where our DFT code holds a lanthanide's 4f shell in the core, it uses pslibrary's PAW files with an added f projector. That projector was set by agreement with VASP, so a repeat in VASP isn't wholly independent. "}, "run_times": ["melt and quench of 2 cells with the learned potential PET-MAD, 64 runs (163 atoms): 3,008 to 5,317 s each on 4 vCPUs (AMD EPYC, Intel Xeon).", "r²SCAN relaxation in our DFT code, 128 runs (163 atoms): 132 to 800 s each on 16 vCPUs (AMD EPYC, Intel Xeon).", "HSE06 single point in our DFT code, 4 runs (163 atoms): 485 to 1,202 s each on 16 vCPUs (AMD EPYC, Intel Xeon)."]}